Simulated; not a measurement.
{"formula": "Cs2Au2Se3", "space_group": "C2/c", "property": "infrared spectrum", "method": {"name": "r²SCAN+rVV10, from the harmonic vibrations at Γ and the Born charges, with the response to a field in r²SCAN", "program": "dft", "known_error": "In our tests of r²SCAN on 200 measured infrared and Raman lines of 41 crystals, half of the frequencies were within 1.6% and nine in ten within 7%, soft ones worst, but no intensity was compared with a measurement."}, "notes": ["By symmetry, the optical modes are 10Ag + 11Bg, seen in Raman spectra alone; and 9Au + 9Bu, seen in infrared spectra alone.", "Only a few kinds of bond are examined in naming a mode's motion, so it may also stretch others.", "The lines are at their harmonic, transverse frequencies. Stability away from Γ wasn't calculated. Intensities are areas, averaged over directions and for a mole of the formula as it's written. A relative one has the largest as 100, and is null where symmetry forbids the line. Brackets give the direction of the field that is absorbed. Only the main shares of the kinetic energy are given.", "The values leave out spin–orbit coupling.", "The remaining notes are on the crystal's structure and ground state.", "The gap in r²SCAN+rVV10 is typically 20 to 30% too narrow, by our tests."], "structure": {"cell": {"a": 9.66, "b": 13.333, "c": 7.178, "beta": 89.56}, "sites": [["Cs", "8f", 0.2282, 0.3929, 0.1353], ["Au", "8f", 0.0664, 0.2021, 0.4566], ["Se", "4e", 0, 0.0675, 0.25], ["Se", "8f", 0.1107, 0.3413, 0.6654]], "relaxed_in": "r²SCAN+rVV10", "starting_structure": "a measured one from the Crystallography Open Database"}, "values": {"infrared_active_lines": 18, "strongest_line_cm-1": 229, "its_intensity_km_per_mol": 54.9, "total_intensity_km_per_mol": 239, "highest_polar_longitudinal_frequency_cm-1": 247, "lines": [{"frequency_cm-1": 23, "symmetry": "Bg", "relative_intensity": null, "raman_active": true, "kinetic_energy": "Au 43%, Se 40%, Cs 16%"}, {"frequency_cm-1": 25, "symmetry": "Ag", "relative_intensity": null, "raman_active": true, "kinetic_energy": "Au 56%, Se 26%, Cs 18%"}, {"frequency_cm-1": 39, "symmetry": "Au (∥ b)", "relative_intensity": 0, "raman_active": false, "kinetic_energy": "Cs 43%, Au 35%, Se 22%"}, {"frequency_cm-1": 40, "symmetry": "Bu (⊥ b)", "relative_intensity": 4, "raman_active": false, "kinetic_energy": "Se 50%, Au 29%, Cs 21%"}, {"frequency_cm-1": 41, "symmetry": "Bg", "relative_intensity": null, "raman_active": true, "kinetic_energy": "Au 40%, Se 36%, Cs 23%"}, {"frequency_cm-1": 44, "symmetry": "Bg", "relative_intensity": null, "raman_active": true, "kinetic_energy": "Cs 47%, Se 27%, Au 26%"}, {"frequency_cm-1": 48, "symmetry": "Ag", "relative_intensity": null, "raman_active": true, "kinetic_energy": "Cs 85%"}, {"frequency_cm-1": 48, "symmetry": "Bg", "relative_intensity": null, "raman_active": true, "kinetic_energy": "Au 53%, Cs 42%"}, {"frequency_cm-1": 51, "symmetry": "Ag", "relative_intensity": null, "raman_active": true, "kinetic_energy": "Au 45%, Cs 30%, Se 25%"}, {"frequency_cm-1": 51, "symmetry": "Au (∥ b)", "relative_intensity": 11, "raman_active": false, "kinetic_energy": "Cs 82%, Au 15%"}, {"frequency_cm-1": 52, "symmetry": "Bu (⊥ b)", "relative_intensity": 8, "raman_active": false, "kinetic_energy": "Cs 89%"}, {"frequency_cm-1": 54, "symmetry": "Bu (⊥ b)", "relative_intensity": 30, "raman_active": false, "kinetic_energy": "Cs 40%, Au 31%, Se 29%"}, {"frequency_cm-1": 58, "symmetry": "Bg", "relative_intensity": null, "raman_active": true, "kinetic_energy": "Au 42%, Cs 32%, Se 27%"}, {"frequency_cm-1": 59, "symmetry": "Bu (⊥ b)", "relative_intensity": 27, "raman_active": false, "kinetic_energy": "Au 61%, Cs 34%"}, {"frequency_cm-1": 60, "symmetry": "Bg", "relative_intensity": null, "raman_active": true, "kinetic_energy": "Cs 68%, Se 26%"}, {"frequency_cm-1": 61, "symmetry": "Ag", "relative_intensity": null, "raman_active": true, "kinetic_energy": "Cs 61%, Au 39%"}, {"frequency_cm-1": 62, "symmetry": "Au (∥ b)", "relative_intensity": 11, "raman_active": false, "kinetic_energy": "Au 64%, Cs 34%"}, {"frequency_cm-1": 64, "symmetry": "Ag", "relative_intensity": null, "raman_active": true, "kinetic_energy": "Cs 73%, Au 16%"}, {"frequency_cm-1": 64, "symmetry": "Au (∥ b)", "relative_intensity": 37, "raman_active": false, "kinetic_energy": "Cs 70%, Au 27%"}, {"frequency_cm-1": 66, "symmetry": "Bg", "relative_intensity": null, "raman_active": true, "kinetic_energy": "Cs 59%, Au 26%, Se 16%"}, {"frequency_cm-1": 70, "symmetry": "Ag", "relative_intensity": null, "raman_active": true, "kinetic_energy": "Au 76%, Cs 20%"}, {"frequency_cm-1": 71, "symmetry": "Au (∥ b)", "relative_intensity": 4, "raman_active": false, "kinetic_energy": "Au 61%, Cs 30%"}, {"frequency_cm-1": 72, "symmetry": "Bu (⊥ b)", "relative_intensity": 50, "raman_active": false, "kinetic_energy": "Se 51%, Cs 34%, Au 15%"}, {"frequency_cm-1": 87, "symmetry": "Bu (⊥ b)", "relative_intensity": 35, "raman_active": false, "kinetic_energy": "Se 77%, Cs 20%"}, {"frequency_cm-1": 87, "symmetry": "Bg", "relative_intensity": null, "raman_active": true, "kinetic_energy": "Se 82%"}, {"frequency_cm-1": 94, "symmetry": "Ag", "relative_intensity": null, "raman_active": true, "kinetic_energy": "Se 74%"}, {"frequency_cm-1": 96, "symmetry": "Au (∥ b)", "relative_intensity": 13, "raman_active": false, "kinetic_energy": "Se 76%"}, {"frequency_cm-1": 110, "symmetry": "Bu (⊥ b)", "relative_intensity": 15, "raman_active": false, "kinetic_energy": "Se 74%, Au 25%"}, {"frequency_cm-1": 119, "symmetry": "Bg", "relative_intensity": null, "raman_active": true, "kinetic_energy": "Se 82%, Au 18%"}, {"frequency_cm-1": 195, "symmetry": "Bu (⊥ b)", "relative_intensity": 8, "raman_active": false, "kinetic_energy": "Se 99%", "motion": "stretches Au–Se"}, {"frequency_cm-1": 197, "symmetry": "Bg", "relative_intensity": null, "raman_active": true, "kinetic_energy": "Se 99%", "motion": "stretches Au–Se"}, {"frequency_cm-1": 203, "symmetry": "Au (∥ b)", "relative_intensity": 0, "raman_active": false, "kinetic_energy": "Se 97%", "motion": "stretches Au–Se"}, {"frequency_cm-1": 204, "symmetry": "Ag", "relative_intensity": null, "raman_active": true, "kinetic_energy": "Se 96%", "motion": "stretches Au–Se"}, {"frequency_cm-1": 215, "symmetry": "Au (∥ b)", "relative_intensity": 4, "raman_active": false, "kinetic_energy": "Se 100%", "motion": "stretches Se–Se"}, {"frequency_cm-1": 222, "symmetry": "Ag", "relative_intensity": null, "raman_active": true, "kinetic_energy": "Se 100%", "motion": "stretches Se–Se"}, {"frequency_cm-1": 229, "symmetry": "Bu (⊥ b)", "relative_intensity": 100, "raman_active": false, "kinetic_energy": "Se 58%, Au 42%", "motion": "stretches Au–Se"}, {"frequency_cm-1": 232, "symmetry": "Bg", "relative_intensity": null, "raman_active": true, "kinetic_energy": "Se 59%, Au 41%", "motion": "stretches Au–Se"}, {"frequency_cm-1": 243, "symmetry": "Au (∥ b)", "relative_intensity": 76, "raman_active": false, "kinetic_energy": "Se 61%, Au 38%", "motion": "stretches Au–Se"}, {"frequency_cm-1": 244, "symmetry": "Ag", "relative_intensity": null, "raman_active": true, "kinetic_energy": "Se 63%, Au 37%", "motion": "stretches Au–Se"}]}, "ground_state": {"method": "r²SCAN+rVV10", "program": "dft", "energy_above_hull_meV_per_atom": 10, "magnetic_order": "none"}, "notes_on_the_results": {"notes": ["The Born charges, as means over directions and each element's atoms, are 1.38 for Cs, 0.02 for Au and −0.93 for Se. A line's dipole needn't follow from the mean Born charges, since their principal values run from −0.70 to 1.18 for Au and from −1.72 to −0.01 for Se."]}, "run_times": {"this_property": ["r²SCAN+rVV10 finite-difference Γ-point phonons with their ground state (14 atoms, 36 k-points): 3.5 min on 16 vCPUs (Intel Xeon).", "r²SCAN DFPT permittivity and Born charges with their ground state (14 atoms, 36 k-points, further k-points of its own for the field's response): 85 s on 16 vCPUs (Intel Xeon).", "Together these used 79 vCPU-minutes."]}}